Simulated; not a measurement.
{"formula": "KSb2", "space_group": "C2/m", "property": "Bader charges", "method": {"name": "r²SCAN+rVV10, with Bader's analysis of the density", "program": "our DFT code", "known_error": "In our tests on over 100 crystals, our DFT code's and VASP's mean charges of an element differed by 0.01 e in the median, and by about 0.3 e at most, in perchlorates, where our DFT code's match a calculation with all the electrons."}, "notes": ["Sites are numbered by element in the order of the structure's list, and are given only where an element's atoms differ by 0.05 e or more.", "A Bader charge is not an oxidation state: in a salt it's usually smaller, and in an alloy it also counts how the atoms share the space.", "Our own script averages the atoms' charges, and gives any maximum of the density on a bond between two like atoms of a non-metal or metalloid to those atoms.", "The values leave out spin–orbit coupling."], "caution": "The crystal's structure or ground state is in some doubt; see the notes after the results.", "structure": {"cell": {"a": 14.058, "b": 4.257, "c": 7.056, "beta": 95}, "sites": [["K", "4i", 0.1325, 0, 0.1277], ["Sb", "4i", 0.1864, 0, 0.6307], ["Sb", "4i", 0.4471, 0, 0.3163]], "relaxed_in": "r²SCAN+rVV10", "starting_structure": "a calculated one from the Materials Project"}, "values": {"mean_charges_e": {"K": 0.76, "Sb": -0.38}, "charges_of_unlike_sites_e": {"Sb1": -0.42, "Sb2": -0.35}, "mean_basin_volumes_Å3": {"K": 23.4, "Sb": 40.9}}, "ground_state": {"method": "r²SCAN+rVV10", "program": "our DFT code", "energy_above_hull_meV_per_atom": 0, "magnetic_order": "none"}, "notes_on_the_results": {"notes": ["The remaining notes are on the crystal's structure and ground state.", "Only estimates put some other structures of this formula higher, so one may still be lower. They rest partly on a stored DFT result in our DFT code's r²SCAN, shifted by a fit to the scale of our DFT code's r²SCAN+rVV10, and partly on a structure that a learned potential relaxed, and DFT didn't.", "In r²SCAN+rVV10, a gap as narrow as this crystal's is often half the real one, or less."]}, "run_times": {"this_property": ["Our DFT code, r²SCAN+rVV10 single point with Bader charges (6 atoms, 200 k-points): 18 s on 4 vCPUs (AMD EPYC)."]}}